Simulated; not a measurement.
{"formula": "Fe7(PO4)6", "space_group": "P-1", "property": "a calculation that gave no result", "of": {"calculation": "the electrons' response", "settings": {"functional": "hse06"}}, "method": {"name": "the electrons' response in HSE06, for the crystal as relaxed in r²SCAN+U (U = 2.5 eV on Fe)", "program": "dft"}, "notes": ["The remaining notes are on the crystal's structure and ground state.", "In our tests on oxides, the gap in r²SCAN with a U missed measured ones by 0.5 eV on average, and was about as often too wide as too narrow.", "r²SCAN+U can choose the wrong magnetic order, or give one to a crystal that really has none."], "structure": {"cell": {"a": 6.39, "b": 7.972, "c": 9.355, "alpha": 105.17, "beta": 108.33, "gamma": 101.52}, "sites": [["Fe", "1a", 0, 0, 0], ["Fe", "2i", 0.0446, 0.7228, 0.5294], ["Fe", "2i", 0.2817, 0.8108, 0.289], ["Fe", "2i", 0.3834, 0.4527, 0.1142], ["P", "2i", 0.0931, 0.5949, 0.8335], ["P", "2i", 0.2289, 0.1515, 0.7679], ["P", "2i", 0.3992, 0.2314, 0.3699], ["O", "2i", 0.0203, 0.1901, 0.6572], ["O", "2i", 0.0661, 0.5508, 0.6552], ["O", "2i", 0.1152, 0.7892, 0.9177], ["O", "2i", 0.1219, 0.5331, 0.1618], ["O", "2i", 0.2107, 0.9523, 0.7048], ["O", "2i", 0.2256, 0.2018, 0.9394], ["O", "2i", 0.2505, 0.2803, 0.4628], ["O", "2i", 0.2766, 0.0383, 0.2406], ["O", "2i", 0.3092, 0.5412, 0.9163], ["O", "2i", 0.3668, 0.7617, 0.5073], ["O", "2i", 0.4479, 0.365, 0.2852], ["O", "2i", 0.4559, 0.2699, 0.773]], "relaxed_in": "r²SCAN+U (U = 2.5 eV on Fe)", "starting_structure": "a calculated one from the Materials Project"}, "ground_state": {"method": "r²SCAN+U", "program": "dft", "energy_above_hull_meV_per_atom": 0, "magnetic_order": "antiferromagnetic"}, "notes_on_the_results": {"notes": ["It was stopped before it finished."]}, "run_times": {"this_calculation": ["HSE06 single point, unfinished (74 atoms, 12 k-points, spin-polarised): 5.0 h on 16 vCPUs (Intel Xeon)."]}}